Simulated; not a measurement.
{"formula": "BaCa4Co2N4", "space_group": "P4/ncc", "property": "orbital make-up of the electronic states", "method": {"name": "r²SCAN, with Löwdin's projections of the states", "program": "our DFT code", "known_error": "In our tests on 61 crystals, our DFT code and VASP agreed within 0.05 eV on a centre and 1 point on a share nine times in ten, but another choice of orbitals often changes a share by 10 to 60% of itself, and typically moves a centre by 0.1 eV, or by 0.3 for an early metal's d and 0.7 for a metal's p."}, "notes": ["Our DFT code projects the states on free atoms' orbitals, made orthogonal by Löwdin's method, and our own script averages over energy, so counts and shares are approximate.", "A shell's centre is the mean energy of the middle 80% of its filled states, over all its element's atoms, and its marks are the means around their 10% and 90% points. Its count includes its share of the bonds, so a formally empty shell has one too.", "What a shell has below the lowest energy that is counted, as in the 2s bands of N, O and F, is left out, so its count can be short.", "Energies are from the valence-band top, and states are counted down to −12 eV, or −17 for Ba 5p. A shell may have gaps between its marks, so its centre is a mean and needn't be a level. Weight in a distant band can pull a mark far out, and the centre too.", "The shares of the highest filled and the lowest empty state are means over any states that are degenerate with them. Those within 0.3 eV can differ, since a flatter band nearby can outweigh that state.", "The rest of the states lies in shells that aren't named, such as most elements' outer s, or in no orbital, as between the atoms. Most metals' empty p shells aren't projected on, so their neighbours' counts and shares take in part of that weight.", "The empty d shells of Ba and Ca are projected on for the shares, and not for the counts.", "The d shells of Ba and Ca are wide enough to take in part of the neighbours' states, so their weight in the filled states can be too high.", "These states are calculated without spin–orbit coupling, which would split Ba 5p.", "The remaining notes are on the crystal's structure and ground state.", "r²SCAN can choose the wrong magnetic order, or give one to a crystal that really has none."], "caution": "The crystal's structure or ground state is in some doubt; see the notes after the results.", "structure": {"origin_choice": 2, "cell": {"a": 8.317, "c": 12.102}, "sites": [["Ba", "4c", 0.25, 0.25, 0.156], ["Ca", "16g", 0.0844, 0.6302, 0.0944], ["Co", "8f", 0.0931, 0.9069, 0.25], ["N", "16g", 0.069, 0.6257, 0.8951]], "relaxed_in": "r²SCAN", "starting_structure": "a measured one from the Crystallography Open Database"}, "values": {"filled_shells": {"Ba 5p": {"electrons_per_atom": 6.0, "centre_eV": -13.17, "lower_mark_eV": -14.1, "upper_mark_eV": -12.5}, "Co 3d": {"electrons_per_atom": 7.6, "centre_eV": -1.72, "lower_mark_eV": -4.1, "upper_mark_eV": -0.1}, "N 2p": {"electrons_per_atom": 4.7, "centre_eV": -2.34, "lower_mark_eV": -4.1, "upper_mark_eV": -0.8}}, "shares_within_0.3_eV_of_the_valence_band_top_percent": {"Co 3d": 85, "Ca 3d": 5, "N 2p": 5, "Ba 5d": 2, "the rest": 3}, "shares_within_0.3_eV_of_the_conduction_band_bottom_percent": {"Ba 5d": 33, "Ca 3d": 21, "N 2p": 11, "Co 3d": 10, "the rest": 25}, "shares_of_the_highest_filled_state_percent": {"Co 3d": 90, "Ca 3d": 3, "N 2p": 3, "Ba 5d": 2, "the rest": 2}, "shares_of_the_lowest_empty_state_percent": {"Ba 5d": 29, "Ca 3d": 22, "Co 3d": 18, "N 2p": 5, "the rest": 26}}, "ground_state": {"method": "r²SCAN", "program": "our DFT code", "energy_above_hull_meV_per_atom": 0, "magnetic_order": "antiferromagnetic"}, "notes_on_the_results": {"notes": ["The highest energy at which Ba 5p holds most of the states is −12.45 eV, with no empty range between that and the next filled states.", "The remaining notes are on the crystal's structure and ground state.", "Without a U, the gap in r²SCAN of a compound with moments on an open d shell can be several times too narrow."]}, "run_times": {"this_property": ["Our DFT code, r²SCAN single point with density of states, 2 runs (88 atoms, 3×3×3 k-mesh, 5×5×5 k-mesh for the density of states, spin-polarised): 28 to 30 min each on 16 vCPUs (AMD EPYC).", "Of these, the runs added for the analysis of the shells (methods run: r²SCAN) used 7.5 vCPU-hours.", "Of these, the runs added for the analysis of the band edges (methods run: r²SCAN) used 7.9 vCPU-hours.", "A calculation may also rest on runs that weren't added for it."]}}